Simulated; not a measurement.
{"material": "amorphous Ge₅₀Sb₁₅Sn₅Te₃₀", "nominal_atomic_percent": {"Ge": 50.0, "Sb": 15.0, "Sn": 5.0, "Te": 30.0}, "how_its_cells_were_made": "A learned potential (a NEP) cooled 6 melts of about 100 atoms (starting temperature 1200 K) at 0.7 K/ps, under 0.3 GPa, and another, PET-MAD, annealed them. VASP, in r²SCAN+rVV10 without spin, then relaxed each glass's atoms and volume at 0 K. The melts were cooled under a load, which was chosen to bring six trial glasses near their measured densities. So fast a quench leaves more disorder than a real glass has, and the composition may really crystallise or unmix.", "cell": "Number 5 of 6. One cell's values scatter about the glass's.", "atoms_in_the_cell": {"Ge": 48, "Sb": 14, "Sn": 5, "Te": 29}, "structure": {"method": "A learned potential's quench, last relaxed in r²SCAN+rVV10 by our DFT code.", "cubic_cell_side_angstrom": 14.035, "positions_angstrom": {"Ge": [[3.9, 2.58, 7.07], [2.95, 12.36, 13.47], [4.62, 7.8, 7.46], [10.87, 4.29, 11.29], [2.14, 4.29, 7.11], [6.79, 5.82, 0.75], [4.54, 12.21, 7.73], [0.25, 4.94, 1.31], [1.7, 4.88, 4.75], [3.53, 9.94, 8.15], [0.2, 10.8, 4.7], [5.79, 8.2, 10.88], [11.09, 1.79, 11.37], [13.04, 3.15, 0.26], [8.47, 4.56, 10.85], [2.68, 1.33, 8.86], [0.48, 2.09, 9.73], [9.52, 5.18, 3.84], [9.38, 2.14, 1.47], [10.12, 3.25, 7.55], [5.36, 5.08, 4.89], [1.79, 9.05, 0.53], [12.37, 2.7, 4.21], [5.77, 3.23, 8.51], [6.52, 11.26, 1.74], [13.15, 0.3, 10.93], [4.23, 1.17, 4.98], [6.38, 1.46, 10.07], [5.66, 12.08, 12.31], [14.0, 1.39, 5.61], [12.65, 5.61, 10.19], [8.12, 11.98, 11.22], [11.62, 6.5, 4.01], [1.16, 9.92, 7.03], [12.16, 4.75, 7.78], [7.58, 9.83, 9.95], [10.04, 3.05, 5.03], [13.97, 1.02, 13.3], [8.5, 10.12, 0.11], [7.57, 2.51, 11.94], [4.49, 11.43, 5.36], [8.94, 4.55, 1.46], [13.47, 4.88, 3.7], [11.76, 1.98, 1.95], [10.19, 1.28, 9.08], [14.01, 3.12, 7.53], [12.23, 8.06, 2.14], [13.05, 6.76, 0.16]], "Sb": [[11.06, 11.29, 8.75], [11.67, 7.27, 6.61], [2.74, 6.26, 8.83], [7.4, 6.77, 4.4], [9.24, 0.78, 13.13], [3.7, 10.76, 1.56], [9.95, 8.08, 12.65], [7.98, 4.67, 8.21], [13.3, 7.9, 11.73], [7.57, 6.6, 12.27], [8.42, 1.23, 3.82], [7.38, 7.66, 7.26], [11.08, 4.97, 13.82], [3.49, 6.21, 3.27]], "Sn": [[2.23, 7.45, 12.0], [1.2, 12.3, 10.64], [13.26, 13.32, 3.79], [9.57, 10.41, 3.88], [3.29, 2.74, 12.61]], "Te": [[6.69, 12.24, 4.26], [4.16, 0.33, 10.83], [4.0, 8.76, 5.04], [4.72, 4.8, 10.32], [0.49, 7.38, 6.69], [0.46, 11.13, 13.48], [13.62, 10.19, 9.28], [9.85, 8.45, 9.8], [8.57, 7.94, 1.78], [2.27, 0.69, 0.56], [1.94, 2.29, 3.92], [0.73, 4.31, 11.12], [7.3, 10.51, 7.39], [7.98, 13.68, 8.93], [2.79, 5.02, 0.73], [10.81, 12.02, 11.55], [2.66, 12.33, 3.68], [5.88, 3.13, 13.81], [1.87, 13.16, 7.69], [5.79, 2.89, 3.52], [11.27, 10.36, 1.48], [6.09, 13.53, 0.49], [5.8, 9.44, 13.3], [12.14, 13.92, 8.0], [0.64, 8.62, 3.02], [3.11, 10.01, 10.72], [12.37, 13.65, 0.9], [11.77, 10.18, 5.84], [10.42, 13.18, 4.5]]}}, "density": {"method": "The volume that VASP's r²SCAN+rVV10 gave after the learned potential's quench.", "known_error": "It was about 4% under the measured density in 32 chalcogenide glasses and films.", "g_per_cm3": 5.7}, "thermal_conductivity": {"method": "Calculated by the harmonic theory of Allen and Feldman, in r²SCAN+rVV10 without spin, by our plane-wave PAW DFT code. That relaxed the cell's atoms again at its volume, to 0.003 eV/Å, and found its force constants by perturbation theory, at 300 eV and Γ. They were interpolated to 4×4×4 wavevectors. The long-ranged forces of the Born charges are left out in this cell, where the filled and empty levels at that k-point, which may be a defect's, lie within 0.5 eV, and the levels there are smeared by 0.05 eV. A mode's diffusivity sums its couplings to the others by the heat flux, and we gave that sum's delta function a Gaussian's standard deviation of 0.38 meV, which is four spacings of the lower half of the modes. The modes have Bose–Einstein statistics, and the structure is frozen at every temperature. Anharmonicity, the long free paths of sound waves, any electrons' heat and a film's interfaces are left out.", "known_error": "It usually reads low, and it failed its check on changes. For about 35 chalcogenide glasses and films at room temperature, it gave a median of about 0.75 of the measured value, and 0.6 to 1.15 for eight in ten. Most bulk selenides read about 0.7, as did Ge₂Sb₂Te₅, the best-measured film, while one laboratory's films and two Te-rich glasses mostly read high. It followed the changes among bulk Ge–Ga–Se glasses, but among like tellurides it did worse than assuming none. Other temperatures are unchecked, and many such glasses soften or crystallise below 600 K.", "at_300_k_w_per_m_k": 0.18, "along_x_y_and_z_at_300_k_w_per_m_k": [0.181, 0.174, 0.185], "by_temperature_w_per_m_k": {"100 K": 0.165, "150 K": 0.174, "200 K": 0.177, "250 K": 0.179, "300 K": 0.18, "400 K": 0.181, "500 K": 0.182, "600 K": 0.182}}, "run_times": ["r²SCAN+rVV10 relaxation, perturbation theory and Allen–Feldman sums in our DFT code (96 atoms): 749 s on 16 vCPUs (AMD EPYC)."]}